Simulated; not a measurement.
{"material": "amorphous Si₇₀B₂₅Zr₅ oxynitride with 55% N", "family": "silicate glasses and oxynitrides", "design": {"base": "Si", "second": "Zr", "second_percent": 5, "third": "B", "third_percent": 25, "fourth": null, "fourth_percent": 0, "nitrogen": 55}, "nominal_atomic_percent": {"B": 10.12, "N": 32.74, "O": 26.79, "Si": 28.33, "Zr": 2.02}, "method": "One cell of this glass, which learned potentials quenched from the melt and DFT then relaxed. One cell's values scatter about the glass's. Springs kept the hot anions from pairing. So fast a quench leaves more disorder than a real glass has, and the composition may really crystallise or unmix. VASP then calculated the cells in r²SCAN+rVV10 at one k-point, without spin. A cell counts as relaxed if no force is over 0.15 eV/Å. A learned potential proposes how the ions follow a strain or a field, and directions in which it slides are pinned. That can leave one cell's modulus a fifth too high. The moduli are Voigt's averages, an upper bound. Neighbours are counted within 1.32 times the cation's usual distance to its three nearest anions, and their means are over the cations. The mean bond length averages each kind of bond's median. The formation energy is from the elements' crystals and molecules, whose runs had their own cutoff and k-meshes, with no correction. The electrons' responses are plain r²SCAN's. The spectrum is of independent electrons on a finer mesh, with the empty bands raised by HSE06's shift. Tauc's line is fitted where α is 30,000 to 200,000 per cm, and no gap is given where it ends well below the cells' lowest transitions. The index is at 633 nm, from ε∞ in a finite field, with that spectrum's dispersion.", "check_against_measurements": {"summary": "Against measurements on dense films and bulk glasses of oxides and oxynitrides, this method's mean error, and its root-mean-square error in a change, were: density 1% low and 5% (45 cases); Young's modulus 18% low and 21% (29 cases); index 1% high and 3% (34 cases); dielectric constant κ 3% low and 37% (76 cases); Tauc gap 13% low and 23% (31 cases, and 1 with no value). Over amorphous materials of all sorts, they were 1% high and 2% for 50 bond lengths, and 1% high and 13% for 53 coordination numbers. No formation energy or thermal conductivity was compared.", "properties": {"density": {"bar": "met", "least_change_taken_as_resolved": "12%"}, "Young's modulus": {"bar": "missed, with an error in a change of 21% (23% among films), against a bar of 11% and 64% for predicting no change", "least_change_taken_as_resolved": "26%"}, "refractive index": {"bar": "missed, with an error in a change of 4.1% among films, against a bar of 3.5% and 19% for predicting no change", "least_change_taken_as_resolved": "7%"}, "dielectric constant κ": {"bar": "missed, with an error in a change of 37% (45% among films), against a bar of 15% and 90% for predicting no change", "least_change_taken_as_resolved": "57%"}, "Tauc gap": {"bar": "missed, with an error in a change of 23%, against a bar of 9% and 39% for predicting no change", "least_change_taken_as_resolved": "26%"}, "mean bond length": {"bar": "missed, with an error in a change of 2.7% among films, against a bar of 2% and 22% for predicting no change", "least_change_taken_as_resolved": "4%"}, "mean coordination number": {"bar": "missed, with an error in a change of 13% (15% among films), against a bar of 10% and 69% for predicting no change", "least_change_taken_as_resolved": "17%"}}}, "caution": "Some of these results are doubtful; see the notes after them.", "atoms_in_the_cell": {"B": 10, "N": 32, "O": 25, "Si": 27, "Zr": 2}, "density_g_per_cm3": 2.848, "youngs_modulus_gpa": 143.308, "mean_coordination": 3.821, "mean_bond_length_angstrom": 1.673, "formation_energy_ev_per_atom": -1.778, "static_dielectric_constant": 6.818, "refractive_index": 1.836, "tauc_gap_ev": 4.449, "bulk_modulus_gpa": 102.927, "shear_modulus_gpa": 56.512, "electronic_dielectric_constant": 3.291, "hse06_gap_between_levels_at_gamma_ev": 3.86, "failures": [], "structure_from_the_learned_potential": {"cubic_cell_side_angstrom": 10.402, "positions_angstrom": {"B": [[3.286, 2.311, 9.77], [0.632, 2.737, 3.784], [7.52, 2.739, 9.773], [0.321, 0.857, 5.234], [7.306, 4.017, 0.943], [1.314, 5.31, 0.737], [10.252, 7.502, 0.587], [0.866, 3.616, 1.438], [7.458, 4.953, 4.503], [8.484, 9.374, 3.441]], "N": [[1.079, 8.245, 8.16], [6.291, 9.975, 7.091], [5.107, 5.908, 10.226], [7.723, 1.726, 8.765], [7.859, 1.919, 3.116], [1.037, 4.049, 0.021], [8.267, 2.91, 0.592], [10.097, 1.938, 4.715], [2.717, 2.747, 8.488], [3.166, 7.145, 8.473], [8.278, 3.959, 5.093], [2.71, 10.306, 3.168], [3.753, 0.489, 5.346], [4.921, 9.286, 1.846], [0.991, 6.663, 0.258], [8.178, 6.122, 3.827], [5.007, 7.733, 4.171], [6.69, 3.931, 9.875], [1.014, 10.256, 5.631], [6.175, 7.439, 8.421], [5.156, 1.733, 7.439], [2.671, 8.183, 5.508], [3.209, 5.514, 4.273], [3.413, 9.757, 7.816], [6.046, 5.151, 4.718], [7.252, 7.548, 5.911], [1.592, 4.761, 2.042], [9.161, 7.568, 1.527], [2.245, 2.666, 3.787], [0.121, 2.686, 2.275], [10.1, 8.76, 10.238], [2.736, 8.924, 0.205]], "O": [[4.102, 3.141, 0.094], [7.12, 9.304, 3.414], [9.208, 8.699, 4.36], [5.138, 10.069, 9.734], [3.854, 3.589, 5.966], [7.985, 5.327, 1.032], [10.395, 2.349, 8.801], [9.374, 0.762, 0.414], [6.559, 7.192, 1.996], [4.921, 2.021, 3.39], [7.685, 1.534, 5.976], [2.751, 7.747, 2.736], [9.727, 0.045, 8.195], [7.384, 9.455, 0.502], [6.343, 3.782, 1.968], [9.906, 6.7, 5.853], [0.879, 4.462, 7.594], [8.504, 5.23, 7.956], [0.607, 4.22, 4.424], [9.179, 10.058, 2.457], [8.544, 8.257, 8.064], [3.025, 1.058, 10.205], [6.097, 1.249, 1.195], [4.67, 6.279, 6.31], [4.791, 4.31, 8.195]], "Si": [[2.072, 4.407, 3.642], [6.252, 2.232, 2.48], [5.917, 10.122, 0.732], [8.686, 7.3, 4.99], [4.73, 6.82, 8.909], [7.039, 8.455, 7.367], [6.826, 1.219, 7.341], [8.953, 9.35, 0.965], [1.935, 7.693, 9.63], [3.448, 1.42, 3.839], [3.332, 7.249, 4.19], [8.392, 2.323, 4.723], [3.52, 10.045, 9.534], [8.019, 6.516, 2.182], [1.164, 3.459, 8.815], [9.056, 1.951, 1.75], [5.883, 6.803, 5.292], [2.546, 8.309, 7.249], [5.034, 4.299, 9.823], [5.88, 8.367, 2.876], [9.328, 1.241, 9.18], [2.443, 9.82, 4.883], [3.182, 9.139, 1.946], [4.074, 3.045, 7.472], [4.444, 4.93, 5.324], [9.986, 8.902, 8.547], [4.58, 0.203, 6.826]], "Zr": [[7.433, 5.958, 9.352], [9.795, 4.826, 6.339]]}}, "structure_relaxed_by_dft": {"cubic_cell_side_angstrom": 10.342, "positions_angstrom": {"B": [[3.211, 2.317, 9.702], [0.699, 2.213, 3.523], [7.5, 2.654, 9.756], [0.315, 0.754, 5.273], [7.328, 3.935, 1.005], [1.224, 5.247, 0.864], [10.179, 7.442, 0.562], [0.812, 3.491, 1.48], [7.532, 4.923, 4.54], [8.313, 9.478, 3.368]], "N": [[1.078, 8.087, 8.06], [6.169, 9.94, 6.997], [5.099, 5.862, 10.193], [7.675, 1.644, 8.723], [7.77, 1.913, 3.195], [1.108, 3.968, 0.121], [8.202, 2.75, 0.672], [10.085, 1.797, 4.608], [2.657, 2.776, 8.419], [3.197, 7.076, 8.414], [8.379, 3.964, 5.152], [2.657, 10.223, 3.121], [3.694, 0.458, 5.29], [4.828, 9.142, 1.735], [0.977, 6.578, 0.291], [8.218, 6.135, 3.872], [4.986, 7.627, 4.067], [6.725, 3.896, 9.847], [1.006, 10.085, 5.645], [6.204, 7.451, 8.424], [5.092, 1.747, 7.373], [2.681, 8.057, 5.425], [3.295, 5.385, 4.091], [3.328, 9.7, 7.736], [6.105, 5.064, 4.686], [7.167, 7.555, 5.844], [1.277, 4.699, 2.208], [9.16, 7.608, 1.587], [2.129, 2.588, 3.752], [0.148, 2.392, 2.2], [9.89, 8.57, 10.017], [2.622, 8.86, 0.164]], "O": [[4.099, 3.092, 0.071], [6.976, 9.34, 3.278], [9.064, 8.816, 4.263], [5.011, 10.12, 9.646], [3.801, 3.557, 5.897], [8.096, 5.226, 1.133], [10.197, 2.575, 8.656], [9.382, 0.678, 0.278], [6.601, 7.12, 1.946], [4.834, 2.078, 3.417], [7.726, 1.512, 6.005], [2.684, 7.653, 2.678], [10.045, 0.159, 8.14], [7.276, 9.402, 0.417], [6.304, 3.767, 1.986], [9.841, 6.933, 5.92], [0.939, 4.763, 7.788], [8.498, 5.423, 8.038], [0.844, 4.613, 4.934], [9.002, 10.189, 2.317], [8.511, 8.591, 7.757], [2.866, 1.072, 10.131], [6.013, 1.207, 1.28], [4.651, 6.198, 6.209], [4.807, 4.289, 8.142]], "Si": [[1.927, 4.38, 3.775], [6.193, 2.232, 2.535], [5.811, 10.07, 0.69], [8.64, 7.399, 4.98], [4.758, 6.805, 8.887], [6.963, 8.461, 7.285], [6.756, 1.216, 7.298], [8.859, 9.3, 0.823], [1.912, 7.556, 9.533], [3.401, 1.39, 3.83], [3.33, 7.115, 4.093], [8.397, 2.334, 4.75], [3.39, 10.009, 9.446], [8.072, 6.477, 2.224], [1.148, 3.55, 8.799], [8.946, 1.681, 1.785], [5.87, 6.732, 5.208], [2.548, 8.203, 7.17], [5.058, 4.254, 9.772], [5.819, 8.275, 2.773], [9.342, 1.278, 9.035], [2.412, 9.69, 4.834], [3.096, 9.044, 1.886], [4.026, 3.066, 7.421], [4.476, 4.842, 5.212], [9.984, 8.897, 8.352], [4.509, 0.214, 6.775]], "Zr": [[7.413, 5.959, 9.458], [9.885, 5.023, 6.385]]}}, "notes_on_the_results": {"known_limit": "Over the 6 cells of amorphous Si₇₀B₂₅Zr₅ oxynitride with 55% N, 5 of the 61 B atoms have only two neighbours. The learned potential's fast quench often leaves such atoms, so boron's coordination here, and the properties that depend on it, needn't be a real glass's."}, "run_times": ["melt and quench on the learned potential PET-MAD-S 1.6 (with VASP's single points, to correct its pressure), 6 runs (96 to 104 atoms): 6,029 to 6,656 s each on 4 vCPUs (AMD EPYC).", "r²SCAN+rVV10 relaxation in VASP, 6 runs (96 to 104 atoms): 163 to 772 s each on 16 vCPUs (AMD EPYC).", "r²SCAN response to a field in VASP, 4 runs (96 to 104 atoms): 722 to 1,218 s each on 16 vCPUs (AMD EPYC, Intel Xeon).", "r²SCAN+rVV10 force constants in VASP, 4 runs (96 to 104 atoms): 462 to 734 s each on 16 vCPUs (AMD EPYC).", "r²SCAN+rVV10 elastic constants in VASP, 6 runs (96 to 104 atoms): 594 to 1,193 s each on 16 vCPUs (AMD EPYC, Intel Xeon).", "HSE06 levels in VASP, 4 runs (96 to 104 atoms): 104 to 141 s each on 16 vCPUs (AMD EPYC, Intel Xeon).", "r²SCAN optical spectrum in VASP, 4 runs (96 to 104 atoms): 407 to 693 s each on 16 vCPUs (AMD EPYC, Intel Xeon)."]}